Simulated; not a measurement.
{"formula": "BaZrI6", "space_group": "C2/m", "property": "orbital make-up of the electronic states", "method": {"name": "r²SCAN+rVV10, with Löwdin's projections of the states", "program": "our DFT code", "known_error": "In our tests on 61 crystals, our DFT code and VASP agreed within 0.05 eV on a centre and 1 point on a share nine times in ten, but another choice of orbitals often changes a share by 10 to 60% of itself, and typically moves a centre by 0.1 eV, or by 0.3 for an early metal's d and 0.7 for a metal's p."}, "notes": ["Our DFT code projects the states on free atoms' orbitals, made orthogonal by Löwdin's method, and our own script averages over energy, so counts and shares are approximate.", "A shell's centre is the mean energy of the middle 80% of its filled states, over all its element's atoms, and its marks are the means around their 10% and 90% points. Its count includes its share of the bonds, so a formally empty shell has one too.", "Energies are from the valence-band top, and states are counted down to −17 eV. A shell may have gaps between its marks, so its centre is a mean and needn't be a level. Weight in a distant band can pull a mark far out, and the centre too.", "The shares of the highest filled and the lowest empty state are means over any states that are degenerate with them. Those within 0.3 eV can differ, since a flatter band nearby can outweigh that state.", "The rest of the states lies in shells that aren't named, such as most elements' outer s, or in no orbital, as between the atoms. Most metals' empty p shells aren't projected on, so their neighbours' counts and shares take in part of that weight.", "The empty d shell of Ba is projected on for the shares, and not for the counts.", "The d shell of Ba is wide enough to take in part of the neighbours' states, so its weight in the filled states can be too high.", "These states are calculated without spin–orbit coupling, which would split Ba 5p and I 5p.", "The remaining notes are on the crystal's structure and ground state.", "The gap of a halide in r²SCAN+rVV10 is typically 25 to 35% too narrow, by our tests.", "With spin–orbit coupling a gap in r²SCAN+rVV10 is usually too narrow, so it needn't be nearer the real one than the gap without."], "structure": {"cell": {"a": 8.066, "b": 12.283, "c": 7.471, "beta": 106.04}, "sites": [["Ba", "2a", 0, 0, 0], ["Zr", "2d", 0, 0.5, 0.5], ["I", "4i", 0.2422, 0, 0.6925], ["I", "8j", 0.1828, 0.331, 0.742]], "relaxed_in": "r²SCAN+rVV10", "starting_structure": "a calculated one from the Alexandria database"}, "values": {"filled_shells": {"Ba 5p": {"electrons_per_atom": 6.0, "centre_eV": -12.7, "lower_mark_eV": -12.9, "upper_mark_eV": -11.5}, "Zr 4d": {"electrons_per_atom": 2.6, "centre_eV": null, "lower_mark_eV": null, "upper_mark_eV": -1.5}, "I 5p": {"electrons_per_atom": 5.4, "centre_eV": -1.51, "lower_mark_eV": -2.8, "upper_mark_eV": -0.3}}, "shares_within_0.3_eV_of_the_valence_band_top_percent": {"I 5p": 98, "Ba 5d": 1, "Zr 4d": 1, "the rest": 1}, "shares_within_0.3_eV_of_the_conduction_band_bottom_percent": {"Zr 4d": 77, "I 5p": 15, "Ba 5d": 4, "the rest": 4}, "shares_of_the_highest_filled_state_percent": {"I 5p": 99, "the rest": 1}, "shares_of_the_lowest_empty_state_percent": {"Zr 4d": 77, "I 5p": 11, "Ba 5d": 7, "the rest": 5}}, "ground_state": {"method": "r²SCAN+rVV10", "program": "our DFT code", "energy_above_hull_meV_per_atom": 72, "magnetic_order": "none"}, "notes_on_the_results": {"notes": ["Part of Zr 4d lies far down, among the s bands, which pull its lower mark down to −7.3 eV, and can pull its centre too, which comes out at −2.41 eV, so neither is given as a value.", "The highest energy at which Ba 5p holds most of the states is −12.71 eV, and the next band begins 0.45 eV above that."]}, "run_times": {"this_property": ["Our DFT code, r²SCAN+rVV10 single point with density of states, 2 runs (8 atoms, 4×4×4 k-mesh, 648-point k-mesh for the density of states): 21 to 41 s each on 16 vCPUs.", "Of these, the runs added for the analysis of the shells (methods run: r²SCAN+rVV10) used 5.6 vCPU-minutes.", "Of these, the runs added for the analysis of the band edges (methods run: r²SCAN+rVV10) used 11 vCPU-minutes.", "A calculation may also rest on runs that weren't added for it."]}}